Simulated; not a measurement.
{"formula": "C7H7NO3S", "space_group": "P-1", "property": "electric field gradients and quadrupole couplings", "method": {"name": "r²SCAN+rVV10", "program": "dft", "known_error": "In our tests on 74 crystals, 83 quadrupole couplings of various elements lay typically 10% from the measured ones, and within 25% four times in five, though small ones can be far off."}, "notes": ["The gradients are for atoms at rest. Vzz is the tensor's principal value of largest size. A coupling is the size of eQVzz/h, for the isotope's tabulated quadrupole moment Q (Stone, IAEA, INDC(NDS)-0833, 2021). A site's number counts its element's sites in the structure's order.", "Our tests had no ²H, and no ¹⁴N in a molecule. Where water or a CH₃, NH₃ or NH₄ group turns, a measured coupling is an average, and can be far smaller."], "caution": "Some of these results are doubtful; see the notes after them.", "values": {"sites": {"C1": {"Vzz_1e21_V_per_m2": 2.9, "asymmetry": 0.19}, "C2": {"Vzz_1e21_V_per_m2": -3.02, "asymmetry": 0.7}, "C3": {"Vzz_1e21_V_per_m2": 3.36, "asymmetry": 0.23}, "C4": {"Vzz_1e21_V_per_m2": 2.44, "asymmetry": 0.99}, "C5": {"Vzz_1e21_V_per_m2": 3.26, "asymmetry": 0.26}, "C6": {"Vzz_1e21_V_per_m2": 3.09, "asymmetry": 0.28}, "C7": {"Vzz_1e21_V_per_m2": 2.47, "asymmetry": 0.22}, "H1": {"Vzz_1e21_V_per_m2": 2.8, "asymmetry": 0.08, "isotope": "2H", "quadrupole_coupling_size_MHz": 0.193, "highest_NQR_line_MHz": 0.149}, "H2": {"Vzz_1e21_V_per_m2": 2.89, "asymmetry": 0.03, "isotope": "2H", "quadrupole_coupling_size_MHz": 0.2, "highest_NQR_line_MHz": 0.151}, "H3": {"Vzz_1e21_V_per_m2": 2.75, "asymmetry": 0.04, "isotope": "2H", "quadrupole_coupling_size_MHz": 0.19, "highest_NQR_line_MHz": 0.144}, "H4": {"Vzz_1e21_V_per_m2": 2.83, "asymmetry": 0.05, "isotope": "2H", "quadrupole_coupling_size_MHz": 0.195, "highest_NQR_line_MHz": 0.149}, "H5": {"Vzz_1e21_V_per_m2": 2.87, "asymmetry": 0.03, "isotope": "2H", "quadrupole_coupling_size_MHz": 0.198, "highest_NQR_line_MHz": 0.15}, "H6": {"Vzz_1e21_V_per_m2": 2.81, "asymmetry": 0.04, "isotope": "2H", "quadrupole_coupling_size_MHz": 0.194, "highest_NQR_line_MHz": 0.148}, "H7": {"Vzz_1e21_V_per_m2": 2.72, "asymmetry": 0.02, "isotope": "2H", "quadrupole_coupling_size_MHz": 0.188, "highest_NQR_line_MHz": 0.142}, "O1": {"Vzz_1e21_V_per_m2": -22.0, "asymmetry": 0.7, "isotope": "17O", "quadrupole_coupling_size_MHz": 13.6, "highest_NQR_line_MHz": 3.78}, "O2": {"Vzz_1e21_V_per_m2": -22.3, "asymmetry": 0.65, "isotope": "17O", "quadrupole_coupling_size_MHz": 13.8, "highest_NQR_line_MHz": 3.88}, "O3": {"Vzz_1e21_V_per_m2": 16.2, "asymmetry": 0.27, "isotope": "17O", "quadrupole_coupling_size_MHz": 10.0, "highest_NQR_line_MHz": 2.96}, "N": {"Vzz_1e21_V_per_m2": -2.5, "asymmetry": 0.1, "Vzz_axis": "at 61° to its shortest bond (to O)", "isotope": "14N", "quadrupole_coupling_size_MHz": 1.24, "highest_NQR_line_MHz": 0.959}, "S": {"Vzz_1e21_V_per_m2": -18.7, "asymmetry": 0.26, "isotope": "33S", "quadrupole_coupling_size_MHz": 31.4, "highest_NQR_line_MHz": 15.9}}}, "structure": {"cell": {"a": 6.056, "b": 7.651, "c": 7.927, "alpha": 85.16, "beta": 88.26, "gamma": 86.58}, "sites": [["C", "2i", 0.073, 0.2441, 0.2687], ["C", "2i", 0.0889, 0.2907, 0.5619], ["C", "2i", 0.1135, 0.7826, 0.4025], ["C", "2i", 0.1314, 0.8279, 0.697], ["C", "2i", 0.1842, 0.3055, 0.3996], ["C", "2i", 0.2245, 0.8428, 0.5345], ["C", "2i", 0.3738, 0.7083, 0.9644], ["H", "2i", 0.1449, 0.2505, 0.1415], ["H", "2i", 0.1828, 0.7935, 0.2751], ["H", "2i", 0.2324, 0.6355, 0.0124], ["H", "2i", 0.342, 0.3641, 0.3795], ["H", "2i", 0.3813, 0.9021, 0.5101], ["H", "2i", 0.4686, 0.6354, 0.8718], ["H", "2i", 0.4749, 0.7397, 0.0677], ["O", "2i", 0.1234, 0.3422, 0.8425], ["O", "2i", 0.3842, 0.4216, 0.6645], ["O", "2i", 0.4655, 0.0063, 0.7841], ["N", "2i", 0.2071, 0.3556, 0.6989], ["S", "2i", 0.2713, 0.9165, 0.8648]], "relaxed_in": "r²SCAN+rVV10", "starting_structure": "a measured one from the Crystallography Open Database"}, "ground_state": {"method": "r²SCAN+rVV10", "program": "dft", "energy_above_hull_meV_per_atom": 417, "magnetic_order": "none"}, "notes_on_the_results": {"notes": ["By Löwdin's projections, N's p orbital along the axis of Vzz holds 1.13 electrons, and the two across it 1.06 each on average. These counts move charge from anions to cations, so they compare only between sites with like neighbours, and to about 0.03 electron. In our tests an imbalance of under 0.2 electron followed the gradient poorly.", "Where the asymmetry is near 1, Vzz's sign and axis say little.", "The remaining notes are on the crystal's structure and ground state.", "In our tests on crystals of molecules, so narrow a gap in r²SCAN+rVV10 was typically 25 to 40% narrower than HSE06's, which may itself be too narrow."]}, "run_times": {"this_property": ["r²SCAN+rVV10 single point with electric field gradients (38 atoms, 108 k-points): 15 s on 16 vCPUs (AMD EPYC).", "r²SCAN+rVV10 single point (38 atoms, 108 k-points): 23 s on 16 vCPUs (AMD EPYC).", "Together these used 10 vCPU-minutes."]}}